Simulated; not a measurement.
{"formula": "Sb2Si3O9", "space_group": "P6_3/m", "property": "one free layer's structure and bands, and the energy to peel it off the crystal", "method": {"name": "r²SCAN+rVV10, with HSE06 for the gap that is marked so", "program": "dft", "known_error": "In our tests its exfoliation energies lay within the wide scatter of measurements for three crystals and 35% under the one measurement for a fourth, the gaps of 11 monolayers were on average a fifth narrower than tunnelling spectra give on a substrate (which itself narrows them), and the ionisation energies of three dichalcogenides were within 0.15 eV of the usual values on a substrate, so that with the narrow gaps their affinities came out 0.4 to 0.6 eV too large, while wide-gap BN's ionisation energy was 1.5 eV too small. Those tests were all without HSE06."}, "notes": ["Energies are for each Å² that the layer has in the crystal.", "The layer's other figures leave out spin–orbit coupling.", "The layer was relaxed with about 14 Å of vacuum between its images, keeping its symmetry, and wasn't tested for distortions or unstable vibrations. Its cell is converged to about 0.3% by its stress, with any steps made between relaxations in fixed cells.", "The space group and the ground state are the bulk crystal's, as are the sizes of the errors in the later notes, though their warnings about the method hold for the layer too.", "The remaining notes are on the crystal's structure and ground state.", "The gap in r²SCAN+rVV10 is typically 20 to 30% too narrow, by our tests."], "caution": "Some of these results are doubtful; see the notes after them.", "values": {"exfoliation_energy_meV_per_Å2": 45.8, "exfoliation_energy_meV_per_atom": 134, "exfoliation_energy_without_relaxing_the_layer_meV_per_Å2": 57.9, "layer_band_gap_eV": 5.47, "layer_gap_is_direct": true, "layer_valence_top_at": "M", "layer_conduction_bottom_at": "M", "layer_band_gap_hse06_eV": 6.21, "layer_band_gap_with_spin_orbit_eV": 5.38, "layer_ionisation_energy_eV": 6.66, "layer_electron_affinity_eV": 1.19, "layer_magnetic_order": "none", "layer_thickness_between_outermost_nuclei_Å": 4.63, "layer_strain_when_freed_percent": 1.7, "layer_spacing_in_the_crystal_Å": 4.57, "shortest_contact_between_layers_Å": 2.83}, "structure": {"free_layer": {"layer_group_in_its_standard_setting": "p-6", "cell": {"a": 6.998, "b": 6.998, "gamma": 120.0}, "columns": ["element", "x", "y", "height_Å"], "atoms": [["Sb", 0.6667, 0.3333, -2.314], ["Sb", 0.6667, 0.3333, 2.314], ["Si", 0.2732, 0.0726, 0.0], ["Si", 0.7994, 0.7268, 0.0], ["Si", 0.9274, 0.2006, 0.0], ["O", 0.4167, 0.1071, -1.339], ["O", 0.6905, 0.5833, -1.339], ["O", 0.8929, 0.3095, -1.339], ["O", 0.0648, 0.8228, 0.0], ["O", 0.1772, 0.242, 0.0], ["O", 0.758, 0.9352, 0.0], ["O", 0.4167, 0.1071, 1.339], ["O", 0.6905, 0.5833, 1.339], ["O", 0.8929, 0.3095, 1.339]], "relaxed_in": "r²SCAN+rVV10"}, "bulk_crystal": {"cell": {"a": 6.879, "c": 9.147}, "sites": [["Sb", "4f", "1/3", "2/3", 0.0188], ["Si", "6h", 0.2799, 0.0753, 0.25], ["O", "6h", 0.0656, 0.8189, 0.25], ["O", "12i", 0.0995, 0.678, 0.6038]], "relaxed_in": "r²SCAN+rVV10", "starting_structure": "a calculated one from the Materials Project"}}, "ground_state": {"method": "r²SCAN+rVV10", "program": "dft", "energy_above_hull_meV_per_atom": 0, "magnetic_order": "none"}, "notes_on_the_results": {"notes": ["Where the edges lie is less sure than the gap, since other valleys may come close.", "In HSE06, by the DFT code, at the same positions and without spin–orbit coupling, the layer's gap is 6.21 eV, direct or nearly so. The crystal's gap in HSE06 is 5.49 eV.", "In the DFT code's r²SCAN+rVV10, the layer's gap is 5.38 eV with spin–orbit coupling and 5.47 eV without.", "The shortest contact between the crystal's layers is Sb–O, which may be partly a chemical bond, unlike those in the van der Waals crystals of our tests."]}, "run_times": {"this_property": ["r²SCAN+rVV10 single point, 4 runs: from 11 s (28 atoms, 48 k-points) to 19 s (14 atoms, 18 k-points, cell with vacuum) on 4 vCPUs (AMD EPYC), summing to 61 s.", "r²SCAN+rVV10 single point, 5 runs (28 atoms, 48 k-points): 6 to 13 s each on 16 vCPUs (AMD EPYC), summing to 49 s.", "r²SCAN+rVV10 relaxation in a fixed cell, 3 runs (14 atoms, 16 k-points, cell with vacuum): from 11 s (5 steps) to 16 s (7 steps) on 16 vCPUs (AMD EPYC), summing to 38 s.", "r²SCAN+rVV10 single point with band energies, 4 runs (14 atoms, 16 k-points, cell with vacuum): from 11 s (bands at 14 k-points) to 19 s (bands at 30 k-points) on 16 vCPUs (AMD EPYC), summing to 61 s.", "HSE06 single point with band energies, 2 runs: 21 s (28 atoms, 18 k-points, bands at 1 k-point) and 28 s (14 atoms, 9 k-points, bands at 2 k-points, cell with vacuum) on 16 vCPUs (AMD EPYC).", "r²SCAN+rVV10+SOC single point with band energies (14 atoms, 18 k-points, bands at 8 k-points, cell with vacuum): 28 s on 16 vCPUs (AMD EPYC).", "Together these used 64 vCPU-minutes."]}}